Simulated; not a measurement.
{"fragment": "HF", "formula": "HF", "covered_by": "I*, 6 in the cell, or 5.9 a nm²", "face": "Ru(0001)", "about": "Part of a network of reactions for the thermal atomic layer deposition of Ru on itself. The slab was cut from the crystal at rev-vdW-DF2's lattice (a = 2.711, c = 4.276 Å), and is 6.4 Å thick, with its lowest 50% of atoms held. In rev-vdW-DF2's tests of this slab with Cl, CO and an adatom, a finer k-mesh than the energies' moved an energy of adsorption by up to 0.01 eV (0.5%), a wider cell (where the site was the same) by 0.01 eV (0.6%), and more held layers by 0.07 eV (3.3%), where the percentages are of those energies' mean size.", "method": "Plane-wave PAW DFT in our DFT code. rev-vdW-DF2 made the structures and vibrations, from starts that learned potentials proposed, and r²SCAN+rVV10, optB88-vdW and RPBE are single points on those structures. optB88-vdW is close kin to rev-vdW-DF2, so their agreement shows little. RPBE has no dispersion, so it binds large fragments too weakly, to the slab and to each other. A star marks what is adsorbed. Energies are electronic, with no zero-point energy unless they say so. PET-MAD ran with D3 dispersion. The slab is Ru64, with its lowest 32 atoms held, in a cell of 1.02 nm² by 22.5 Å, with a dipole correction. Its k-mesh is 2×2 shifted for structures and 3×3 shifted for energies, which are extrapolated from a Gaussian smearing of 0.2 eV. Each energy had a search for lower electronic states. rev-vdW-DF2's also tested for a magnet, and the other methods have spin only where it found one. In a bond or a structure the slab's atoms are marked (s) and the layer's (l), and z is from the slab's highest atom under the layer alone. Atoms count as bonded within 1.22 times the sum of their covalent radii plus 0.1 Å, and hollows of different stacking aren't told apart. Wavenumbers are with the slab held still, so by the reduced mass the stretch of a bond to one of its atoms is too low, by up to about half where that atom is much the lighter. The layer is held still too, so the stretch of a heavy atom's bond to one of its light atoms can be several times too low. The layer's copies are spectators, and whatever the equation names is added to them. Every structure has that same count, which stay whole on the slab but are arranged anew, and its energy is taken against the layer alone, as its own search arranged it, which needn't be the lowest way. What is added can squeeze the spectators into the rest of a small cell, which can cost more than on a wide face at this coverage. Only a metal atom that is added, bare or in a complex, may bond to spectators, and not if one of its ligands is their like. Any other bond to one counts as another species, and so as another step. Whether such a layer would form, or last at a process's temperature, isn't tested here.", "the_layer_alone_in_rev-vdW-DF2": {"copies_by_their_bonds": {"I to 3 Ru": 6}}, "known_errors": ["Against 9 binding energies of H, O and small molecules on Ru, Rh and Ir, derived from measurements, the mean absolute error was 0.33 eV (29% of the mean size) in rev-vdW-DF2, 0.49 (43%) in r²SCAN+rVV10, 0.33 (29%) in optB88-vdW and 0.29 (25%) in RPBE. In rev-vdW-DF2, all of them were too strong. RPBE's error is mostly that of NH₃ and two alkanes, which it binds too weakly or not at all. In rev-vdW-DF2, 7 differences between them of over 0.2 eV (0.61 on average) were 25% off, and 100% had the right sign. So rev-vdW-DF2 missed our pass mark (0.2 eV and 25%, with differences under 50% off and 85% right in sign). Trends between faces are barely tested. No measured case had a halogen, a precursor or a large ligand, or was on Mo or a compound.", "That check is of clean faces. Among spectators only two values were checked, water's binding among O on Ru and CO's barrier to burning among O on Rh (with 0.44 of a layer, against the measured 0.5), and the mean absolute error was 0.18 eV (20% of the mean size) in rev-vdW-DF2, 0.33 (37%) in r²SCAN+rVV10, 0.18 (21%) in optB88-vdW and 0.27 (30%) in RPBE. These are too few for a pass.", "A lower arrangement may exist. A fragment that is no step's reactant has seldom had such a start.", "Of 161 random states and tops on covered faces, a search twice as long from another seed found one lower by over 0.1 eV for 29 (18%), by 1.12 eV at most, and only a higher one for 25. It found one for 1 of the 2 that had none.", "In 14 random cases with no spin in the narrower cells, VASP's r²SCAN+rVV10 gave the saddles' heights over their two ends within 0.008 eV of this program's on average (1.0% of their mean size), and 0.04 eV at worst."], "search": "The learned potential PET-MAD relaxed 56 starts, and then 32 changes to the lowest. Another learned potential relaxed the lowest again. DFT relaxed 5 of the proposed structures.", "reaction": "HF(g) → HF*", "its_energy_eV": {"covered": {"rev-vdW-DF2": -0.32, "r²SCAN+rVV10": -0.49, "optB88-vdW": -0.36, "RPBE": 0.04, "range": "0.53 eV, 175% of their mean size (0.17 eV without RPBE)", "signs": "differ, but only by RPBE's"}, "clean": {"rev-vdW-DF2": -0.22, "r²SCAN+rVV10": -0.33, "optB88-vdW": -0.23, "RPBE": 0.04}}, "rise_from_the_clean_face_eV": {"rev-vdW-DF2": -0.1, "r²SCAN+rVV10": -0.17, "optB88-vdW": -0.13, "RPBE": -0.01, "range": "0.16 eV, 156% of their mean size (0.07 eV without RPBE)", "signs": "too near zero to tell"}, "in_rev-vdW-DF2": {"bonded": "no bond to the slab", "bonded_on_the_clean_face": "no bond to the slab", "bonds_to_the_slab_Å": "none, and the nearest contact is 2.50 Å", "own_bonds_Å": {"F1–H2": 0.96}, "bader_charge_e": -0.06, "bader_charges_e": {"F1": -0.73, "H2": 0.67}, "work_function_eV": {"the_layer_alone": 4.43, "with_it": 4.43}, "wavenumbers_cm-1": "95 117 125 350 513 3409", "to_the_nearest_spectators_Å": ["H2–I(l) 2.60", "H2–I(l) 3.47", "F1–I(l) 3.87"], "structure_Å": "F1 0.00 0.00 2.46; H2 -0.17 -0.94 2.46; I(l) -0.80 -3.47 2.37; I(l) 2.90 -2.57 2.26; I(l) -3.77 -0.86 2.26"}, "run_times": ["a search for a fragment's layers with the learned potential PET-MAD (74 atoms): 681 s on 16 vCPUs (AMD EPYC).", "anneals by molecular dynamics, and relaxations with a learned potential, and not DFT (70 atoms): 118 s on one shared H100.", "relaxations with a learned potential, and not DFT, 2 runs (70 to 72 atoms): 1 to 2 s each on one shared H100.", "rev-vdW-DF2 relaxation of a slab in our DFT code, 9 runs (70 to 72 atoms): 32 to 386 s each on 16 vCPUs (AMD EPYC, Intel Xeon).", "rev-vdW-DF2 single point on a slab in our DFT code, with a search for lower electronic states, 3 runs (70 to 72 atoms): 19 to 555 s each on 16 vCPUs (AMD EPYC, Intel Xeon).", "a search for a fragment's poses with the learned potential PET-MAD (66 atoms): 107 s on 16 vCPUs (AMD EPYC).", "a search for a fragment's poses among spectators with the learned potential PET-MAD (72 atoms): 209 s on 16 vCPUs (AMD EPYC).", "r²SCAN+rVV10 single point on a slab in our DFT code, with a search for lower electronic states, 2 runs (70 to 72 atoms): 115 to 363 s each on 16 vCPUs (AMD EPYC, Intel Xeon).", "optB88-vdW single point on a slab in our DFT code, with a search for lower electronic states, 2 runs (70 to 72 atoms): 44 to 55 s each on 16 vCPUs (AMD EPYC).", "RPBE single point on a slab in our DFT code, with a search for lower electronic states, 2 runs (70 to 72 atoms): 38 to 43 s each on 16 vCPUs (AMD EPYC).", "rev-vdW-DF2 force constants of an adsorbate by finite differences in our DFT code (72 atoms): 166 s on 16 vCPUs (AMD EPYC)."]}